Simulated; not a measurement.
{"formula": "SrAgPoF", "space_group": "P4/nmm", "property": "refractive index and optical absorption", "method": {"name": "r²SCAN with spin–orbit coupling, by independent particles, with the shift that would give HSE06's gap without the coupling, and without excitons, local fields or phonons", "program": "dft", "known_error": "In our tests it missed 15 measured gaps of compounds of Tl, Pb or Bi by 0.4 eV on average, mostly too low, and eight refractive indices were 4% too high."}, "notes": ["Each transition is smeared by 0.1 eV, which limits how well an onset is placed.", "The remaining notes are on the crystal's structure and ground state.", "Nearly all the compounds of Po from which the hull is built are copies of like elements' compounds, so a missing competing phase is likelier than usual.", "The ground state's two gaps alone don't show whether spin–orbit coupling has inverted the bands.", "Without spin–orbit coupling, the gap in r²SCAN of a compound of Pb, Bi or Po can be far wider than the real one, as it is in PbTe and Bi₂Te₃.", "With spin–orbit coupling a gap in r²SCAN is usually too narrow, unless the bands are inverted, so it needn't be nearer the real one than the gap without."], "caution": "Some of these results are doubtful; see the notes after them.", "structure": {"origin_choice": 2, "cell": {"a": 4.394, "c": 9.935}, "sites": [["Sr", "2c", 0.25, 0.25, 0.3714], ["Ag", "2a", 0.75, 0.25, 0], ["Po", "2c", 0.25, 0.25, 0.7977], ["F", "2b", 0.75, 0.25, 0.5]], "relaxed_in": "r²SCAN", "starting_structure": "a calculated one, made by putting other elements into a structure from the Materials Project or the Crystallography Open Database, with its cell estimated from like compounds, by learned potentials and a fit to DFT's volumes"}, "values": {"refractive_index_at_long_wavelengths": 2.79, "electronic_permittivity": 7.76, "refractive_index_at_589_nm": 2.99, "refractive_index_at_589_nm_by_polarisation": {"across c": 2.98, "along c": 3.04}, "birefringence_at_long_wavelengths": 0.151, "birefringence_at_589_nm": 0.058, "abbe_number": null, "onset_of_direct_absorption_at_1_per_μm_eV": 0.79, "onset_above_band_gap_eV": 0.09, "onset_of_direct_absorption_at_10_per_μm_eV": 2.28, "direct_absorption_at_589_nm_per_μm": 7.8, "efficiency_of_an_ideal_solar_cell_0.5_μm_thick_by_direct_absorption_percent": 21.2}, "ground_state": {"method": "r²SCAN", "program": "dft", "energy_above_hull_meV_per_atom": 15, "magnetic_order": "none"}, "notes_on_the_results": {"notes": ["Every transition is moved up by 0.26 eV, which without the coupling would make the least direct gap 1.28 eV, as in HSE06. The coupling narrows r²SCAN's least direct gap by 0.58 eV, to 0.44 eV, which the shift makes 0.70 eV. It narrows r²SCAN's band gap by 0.58 eV, and the same change turns the 1.28 eV in HSE06 into 0.70 eV.", "Some polarisation reaches 1 per μm at 0.75 eV, and at 1.53 eV all of them do, a spread of 0.78 eV. By axis, it is first reached at 0.75 eV across c and 1.53 eV along c.", "Up to 8 eV, the mean ε₂, smoothed by 0.1 eV, has peaks of 4.6 at 2.7 eV, 14 at 4.3 eV and 4.7 at 7.4 eV.", "Light of 589 nm lies above the direct gap, so the index there is the real part of a complex one, which we haven't tested and which can change fast with the wavelength. The mean index rises by 0.1555 from 656 to 486 nm, for an Abbe number of 12.8, which doesn't count, since the crystal absorbs at or near those wavelengths.", "Sunlight (AM1.5G) offers 60.6 mA/cm² above the band gap of 0.70 eV, of which a film 500 nm thick on a mirror, with no reflection at its front, absorbs 54.5. With only the radiative loss of a perfect absorber with that gap, a film's efficiency would be 21.2%.", "Without the coupling, by the same functional and shift, absorption would reach 1 per μm at 1.33 eV, which is 0.05 eV above its band gap of 1.28 eV; the spread between polarisations would be 1.19 eV; at 589 nm the absorption would be 6.5 per μm and the index 2.93; a film's efficiency would be 31.0%.", "HSE06's own gap with the coupling is 0.60 eV, where this spectrum takes 0.70."]}, "run_times": {"this_property": ["r²SCAN single point (8 atoms, 64 k-points): 13 s on 4 vCPUs (Intel Xeon).", "HSE06 single point with band energies (8 atoms, 72 k-points, bands at 2 k-points): 71 s on 16 vCPUs (Intel Xeon).", "r²SCAN+SOC single point with band energies (8 atoms, 64 k-points, with a search for the band edges over many further k-points): 47 s on 16 vCPUs (AMD EPYC).", "r²SCAN+SOC ground state and band symmetries (8 atoms, 144 k-points): 45 s on 16 vCPUs (Intel Xeon).", "r²SCAN+SOC single point with independent-particle optics (8 atoms, 128 k-points, 8,192-point k-mesh for the optics, 92 empty bands): 37 min on 32 vCPUs (Intel Xeon).", "r²SCAN single point with independent-particle optics (8 atoms, 128 k-points, 8,192-point k-mesh for the optics, 46 empty bands): 3.0 min on 16 vCPUs (Intel Xeon).", "r²SCAN single point with independent-particle optics (8 atoms, 100 k-points, 46 empty bands, k·p interpolation between the k-points): 4.0 min on 4 vCPUs (Intel Xeon).", "Together these used 22 vCPU-hours."]}}